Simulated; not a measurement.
{"reaction": "GaCl2(OMe) → GaHCl2 + HCHO", "what": "β-Hydride elimination from OMe in dichloro(methoxo)gallium, in the gas", "ligands": {"OMe": "methoxo"}, "about": "Each species is calculated as one uncharged molecule in vacuum, in its lowest form found, whatever its form in a real solid, liquid or vapour. Molecules are chosen to fill series, and some have never been made.", "series": ["β-Hydride elimination from OMe in MCl2(OMe), in the gas", "β-Hydride elimination from X in GaCl2X, in the gas", "β-Hydride elimination from OMe in Ga(OMe)Z2, in the gas"], "method": {"program": "The DFT code, in Gaussian basis sets, with all electrons and scalar relativity (X2C).", "structures": "Shapes, conformers and spins were searched with the learned potential OrbMol-v2. The lowest few of each spin were then relaxed in PBE0-D3(BJ), which also gave the harmonic vibrations. That used x2c-TZVPPall on C and H, and the energies' basis on other atoms.", "energies": "Single points on those structures, each with a search for lower electronic states, in x2c-TZVPPall (quadruple zeta from K on) with added diffuse functions, and with no counterpoise correction. Open shells are unrestricted, and so is a singlet where that lowers it. Each species has the spin that is lowest in ωB97M-V, which is the main method. ωB97M(2) is a double hybrid.", "CCSD(T)": "On restricted Hartree–Fock orbitals, in x2c-TZVPPall, plus MP2's change on going to x2c-QZVPPall with added diffuse functions. Hf to Hg instead have cc-pwCVTZ-PP and cc-pwCVQZ-PP, with core potentials. The valence is correlated, with any shells just under it, and the rest is frozen. It isn't extrapolated to a complete basis.", "thermal_terms": "An ideal gas at 1 bar, of rigid rotors with PBE0-D3(BJ)'s unscaled harmonic vibrations. The entropy of modes under about 100 cm⁻¹ is damped by Grimme's formula. Only one conformer counts, so entropies and free energies of floppy molecules are rough. All the methods share these terms, and the spin–orbit shift.", "charges_and_bond_orders": "Intrinsic charges and spin populations come from the DFT code's own form of intrinsic atomic orbitals, and bond orders are Wiberg–Mayer indices in similar orbitals.", "spin_orbit_coupling": "Only degenerate radicals' first-order lowering is counted, from their PBE0 orbitals, or for a free atom from the DFT code's built-in PBE atom."}, "check_against_measurements": "This kind of step is unchecked, as the check had no such case. On 16 measured enthalpies of reductive elimination (of H2, CH4, SiH4 or a halogen, mostly from groups 13 and 14), ωB97M-V is off by a mean of 11 kJ/mol (3.7%), and passes the marks that were set beforehand.", "check_of_the_search": "Of 139 random reactions that were searched again, with 2.5 times the effort and other random starts, 0 of 263 species and 2 of 32 saddles came out over 4 kJ/mol lower. The largest fall in a barrier was 41 kJ/mol (13%). The reaction enthalpies moved by a mean of 0.1 kJ/mol (0.04%). That leaves out 1 whose repeat hadn't ended.", "products_less_reactants": {"enthalpy_at_298_K_kJ_per_mol": {"ωB97M-V": 122.5, "PBE0-D3(BJ)": 132.3, "r²SCAN-D4": 132.6, "ωB97M(2)": 127.1, "CCSD(T)": 127.0}, "agreement": "The 5 values agree on its sign. They span 10 kJ/mol, or 8% of ωB97M-V's.", "its_parts_kJ_per_mol": {"ωB97M-V electronic energy": 142.8, "spin–orbit shift": 0.0, "PBE0-D3(BJ) zero-point energy": -22.1, "heating to 298 K": 1.7}, "PBE0-D3(BJ)_entropy_at_298_K_J_per_mol_K": 146, "ωB97M-V_Gibbs_energy_at_1_bar_kJ_per_mol": {"298 K": 79, "500 K": 47, "700 K": 16}, "D3(BJ)_dispersion's_part_of_PBE0's_value_kJ_per_mol": 5.9}, "barrier": {"path": "One step, in the reactant's spin, in which a hydrogen moves from the ligand's β carbon to the centre, through a four-membered ring. No other mechanism was searched, and one may be faster.", "search": "It's the lowest found in 16 tries with the learned potential OrbMol-v2, refined in PBE0-D3(BJ). It was followed downhill to both sides in PBE0-D3(BJ) too.", "check_against_measurements": "This reaction counts as unchecked, as the check had too few cases like it. A check on 9 measured activation energies (of β-hydride elimination from alkyls of B, Al and Ga, and of the decay of SiH4, Si2H6 and GeH4) missed its marks, as only 5 gave a saddle in PBE0. With ωB97M-V added for such saddles, 9 of the same cases give one, and ωB97M-V is off by a mean of 10 kJ/mol (6.3%), and most on Si2H6, whose saddle lies under its products. Its changes between like molecules are 83% off, and too few are clear for a verdict.", "from_the_separate_reactants_to_the_saddle_without_tunnelling": {"enthalpy_at_298_K_kJ_per_mol": {"ωB97M-V": 159.3, "PBE0-D3(BJ)": 157.3, "r²SCAN-D4": 149.2, "ωB97M(2)": 163.7, "CCSD(T)": 163.5}, "agreement": "The 5 values agree on its sign. They span 14 kJ/mol, or 9% of ωB97M-V's.", "its_parts_kJ_per_mol": {"ωB97M-V electronic energy": 176.6, "spin–orbit shift": 0.0, "PBE0-D3(BJ) zero-point energy": -15.7, "heating to 298 K": -1.6}, "PBE0-D3(BJ)_entropy_at_298_K_J_per_mol_K": -14, "ωB97M-V_Gibbs_energy_at_1_bar_kJ_per_mol": {"298 K": 164, "500 K": 166, "700 K": 167}, "D3(BJ)_dispersion's_part_of_PBE0's_value_kJ_per_mol": -1.4}, "saddle_in_PBE0-D3(BJ)": {"imaginary_wavenumber_cm⁻¹": 439, "breaking": [{"bond": "C–H", "length_Å": 1.781, "order": 0.25}, {"bond": "Ga–O", "length_Å": 2.019, "order": 0.36}], "forming": [{"bond": "Ga–H", "length_Å": 1.636, "order": 0.56}], "moving_hydrogen's_intrinsic_charge_e": -0.14, "centre's_intrinsic_charge_e": 0.82, "atoms_Å": "Ga 0.000 0.000 0.000; Cl -0.439 -0.041 -2.071; Cl -1.469 -0.256 1.503; C 2.183 -0.425 0.604; O 1.423 -1.394 0.327; H 1.194 1.042 0.407; H 2.379 -0.148 1.648; H 2.894 -0.041 -0.140"}}, "rates": {"method": "Transition-state theory for this one path, with no tunnelling or recrossing. It's capped where the step or its reverse would outrun the collisions of hard spheres 5 Å across. It's the forward rate alone, in the high-pressure limit, so a small molecule at a reactor's pressure can be far slower, and a surface far faster. The rates aren't checked against measurements, and an error of 10 kJ/mol changes one 8-fold at 300 °C. The methods share their entropies, whose error can be tenfold too, and isn't in the spread.", "200 °C": {"log10_of_the_rate_per_s": {"ωB97M-V": -5.3, "PBE0-D3(BJ)": -5.0, "r²SCAN-D4": -4.1, "ωB97M(2)": -5.7, "CCSD(T)": -5.7}, "spread_across_methods_in_powers_of_ten": 1.6, "in_ωB97M-V": {"set_by": "the saddle", "ΔH_kJ_per_mol": 159, "log10_of_the_prefactor_of_exp(−ΔH/RT)_per_s": 12.3}}, "300 °C": {"log10_of_the_rate_per_s": {"ωB97M-V": -2.1, "PBE0-D3(BJ)": -1.9, "r²SCAN-D4": -1.2, "ωB97M(2)": -2.5, "CCSD(T)": -2.5}, "spread_across_methods_in_powers_of_ten": 1.3, "in_ωB97M-V": {"set_by": "the saddle", "ΔH_kJ_per_mol": 159, "log10_of_the_prefactor_of_exp(−ΔH/RT)_per_s": 12.4}}, "400 °C": {"log10_of_the_rate_per_s": {"ωB97M-V": 0.2, "PBE0-D3(BJ)": 0.3, "r²SCAN-D4": 1.0, "ωB97M(2)": -0.2, "CCSD(T)": -0.1}, "spread_across_methods_in_powers_of_ten": 1.1, "in_ωB97M-V": {"set_by": "the saddle", "ΔH_kJ_per_mol": 159, "log10_of_the_prefactor_of_exp(−ΔH/RT)_per_s": 12.5}}}, "species": [{"species": "GaCl2(OMe)", "name": "dichloro(methoxo)gallium", "formula": "CH3Cl2GaO", "spin": "singlet", "starts_relaxed": {"by the learned potential": 24, "by DFT, until clearly higher": 3}, "in_PBE0-D3(BJ)": {"bonds_to_the_centre": [{"ligand": "Cl", "count": 1, "distances_Å": {"Ga–Cl": 2.1}, "bond_order": 1.01, "relaxed_force_constant_N_per_m": 273, "ligand's_intrinsic_charge_e": -0.28}, {"ligand": "Cl", "count": 1, "distances_Å": {"Ga–Cl": 2.115}, "bond_order": 0.97, "relaxed_force_constant_N_per_m": 253, "ligand's_intrinsic_charge_e": -0.31}, {"ligand": "OMe", "count": 1, "distances_Å": {"Ga–O": 1.749}, "bond_order": 0.87, "relaxed_force_constant_N_per_m": 413, "ligand's_intrinsic_charge_e": -0.4}], "angles_degrees": {"Cl–Ga–Cl": [121], "Cl–Ga–O": [119, 120]}, "centre's_charge_e": {"intrinsic": 0.98, "Bader": 1.71}, "dipole_moment_D": 1.56, "highest_filled_level_eV": -8.56, "orbital_gap_eV": 6.88, "zero_point_energy_kJ_per_mol": 116.8, "entropy_at_298_K_J_per_mol_K": 373, "strongest_harmonic_infrared_bands_[cm⁻¹,km/mol]": [[462, 100], [654, 67], [1113, 208], [3022, 64], [3104, 24]], "atoms_Å": "Ga 0.000 0.000 0.000; Cl -1.110 -0.347 -1.749; Cl -0.954 0.148 1.882; C 2.566 0.402 0.996; O 1.737 0.167 -0.125; H 3.107 1.341 0.850; H 2.009 0.467 1.936; H 3.293 -0.409 1.081"}}, {"species": "GaHCl2", "name": "dichlorohydridogallium", "formula": "HCl2Ga", "spin": "singlet", "starts_relaxed": {"by the learned potential": 16, "by DFT, until clearly higher": 3}, "in_PBE0-D3(BJ)": {"bonds_to_the_centre": [{"ligand": "H", "count": 1, "distances_Å": {"Ga–H": 1.528}, "bond_order": 0.89, "relaxed_force_constant_N_per_m": 253, "ligand's_intrinsic_charge_e": -0.14}, {"ligand": "Cl", "count": 2, "distances_Å": {"Ga–Cl": 2.119}, "bond_order": 1.0, "relaxed_force_constant_N_per_m": 253, "ligand's_intrinsic_charge_e": -0.31}], "angles_degrees": {"Cl–Ga–Cl": [115], "Cl–Ga–H": [122]}, "centre's_charge_e": {"intrinsic": 0.76, "Bader": 1.45}, "dipole_moment_D": 1.77, "highest_filled_level_eV": -9.17, "orbital_gap_eV": 7.42, "zero_point_energy_kJ_per_mol": 24.7, "entropy_at_298_K_J_per_mol_K": 300, "strongest_harmonic_infrared_bands_[cm⁻¹,km/mol]": [[135, 7], [412, 23], [440, 158], [607, 68], [2084, 72]], "atoms_Å": "Ga 0.000 0.000 0.000; H 0.403 -0.931 -1.143; Cl -0.056 2.107 -0.217; Cl -0.547 -0.722 1.916"}}, {"species": "HCHO", "name": "formaldehyde", "formula": "CH2O", "smiles": "C=O", "spin": "singlet"}], "run_times": ["search over shapes, conformers and spins, with the learned potential OrbMol-v2, 3 runs (4 to 8 atoms): 12 to 32 s each on 4 vCPUs (AMD EPYC, Intel Xeon).", "PBE0-D3(BJ) relaxations and vibrations, in the DFT code, 3 runs (4 to 8 atoms): 8 to 200 s each on 4 vCPUs (AMD EPYC).", "single points in four functionals, with PBE0's charges and bond orders, in the DFT code, 4 runs (4 to 8 atoms): 11 to 67 s each on 4 vCPUs (AMD EPYC).", "CCSD(T) in a triple-zeta basis, and MP2 in a quadruple-zeta one, in the DFT code, 3 runs (4 to 8 atoms): 11 to 46 s each on 8 vCPUs (AMD EPYC).", "CCSD(T) in a triple-zeta basis, and MP2 in a quadruple-zeta one, in the DFT code (4 atoms): 4 s on 4 vCPUs (AMD EPYC).", "search for the saddle point, with the learned potential OrbMol-v2 (8 atoms): 65 s on 4 vCPUs (AMD EPYC).", "PBE0-D3(BJ) saddle search and vibrations, in the DFT code (8 atoms): 369 s on 4 vCPUs (AMD EPYC)."]}